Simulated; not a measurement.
{"formula": "TlPdPuSe3", "space_group": "Cmcm", "property": "band gap", "method": {"name": "HSE06, without phonons or spin–orbit coupling", "program": "dft", "known_error": "We have no test on such magnets, and in our tests on four magnetic dioxides of actinides HSE06 missed the measured gap by 0.3 eV on average."}, "notes": ["Whether the gap is direct is judged in the zone of the magnetic cell, which is twice as large as the crystal's primitive cell and folds its bands.", "Spin–orbit coupling, which is left out, may narrow or close this gap.", "In our tests on 202 insulators with thallium, it took 0.15 eV off the gap in the median, and up to 1.0.", "HSE06 with spin–orbit coupling isn't set up here for magnets.", "The remaining notes are on the crystal's structure and ground state.", "A partly filled 5f shell has several states in r²SCAN, and a calculation can end in one that is up to 0.1 eV per atom above the lowest, with another gap and another ranking of the magnetic orders.", "r²SCAN puts the filled 5f levels of plutonium too high and the empty ones too low, which can close a gap.", "r²SCAN+rVV10 can give a metal moments that are too large, or that the real one lacks, and can choose the wrong order."], "caution": "Some of these results are doubtful; see the notes after them.", "structure": {"cell": {"a": 4.125, "b": 13.397, "c": 10.795}, "sites": [["Tl", "4c", 0, 0.2468, 0.25], ["Pd", "4c", 0, 0.572, 0.25], ["Pu", "4a", 0, 0, 0], ["Se", "4c", 0, 0.9484, 0.25], ["Se", "8f", 0, 0.3605, 0.5331]], "relaxed_in": "r²SCAN+rVV10", "starting_structure": "a calculated one from the Alexandria database"}, "values": {"band_gap_eV": 0.12, "gap_type": "indirect", "least_direct_gap_eV": 0.4, "band_gap_with_spin_orbit_eV": null}, "ground_state": {"method": "r²SCAN+rVV10", "program": "dft", "energy_above_hull_meV_per_atom": 72, "band_gap_eV": 0.0, "band_gap_with_spin_orbit_eV": 0.0, "magnetic_order": "antiferromagnetic"}, "notes_on_the_results": {"notes": ["HSE06 can hold up moments and open a false gap in a compound of a 4d or 5d metal that is really a metal, as many ruthenates and molybdates are.", "The remaining notes are on the crystal's structure and ground state.", "The ground state's moments on plutonium are the spins alone, without the orbital moments that spin–orbit coupling brings. The real moments on plutonium, and their order, may be quite different, or they may vanish."]}, "run_times": {"this_property": ["HSE06 single point with band energies, 4 runs (24 atoms, 24 k-points, spin-polarised): from 57 min (bands at 4 k-points) to 89 min (bands at 12 k-points) on 32 vCPUs, summing to 4.8 h.", "PBEsol+U single point, 2 runs (24 atoms, 6 k-points, spin-polarised): 48 s to 2.3 min each on 4 vCPUs (Intel Xeon).", "PBEsol+U search for the lowest filling of the orbitals (24 atoms, 6 k-points, spin-polarised, light settings): 4.9 min on 4 vCPUs (Intel Xeon).", "Together these used 155 vCPU-hours."]}}